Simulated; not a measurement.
{"formula": "Y2GeO5", "space_group": "C2/c", "property": "quasiparticle band gap", "method": {"name": "G₀W₀ from r²SCAN, without phonons or spin–orbit coupling, but for the values that name the coupling", "program": "dft", "known_error": "In our tests on 25 oxides such as SnO₂, CaO and LaAlO₃, G₀W₀ from r²SCAN missed 12 measured band gaps by 0.4 eV on average, either way, and lay 0.3 above 13 edges of absorption."}, "notes": ["For the gap with spin–orbit coupling, each band edge is moved as the coupling moves it in r²SCAN.", "Excitons absorb light below this gap: by some tens of meV in a covalent semiconductor, by up to several tenths of an eV in an oxide, and by 1 to 4 eV where molecular ions or separate groups, such as NO₂⁻ or VO₄³⁻, hold them.", "The DFT code gives the quasiparticle levels, and our own scripts extrapolate them in plane waves and k-points and interpolate them onto a denser mesh of k-points.", "Coordinates of k are in the reciprocal axes of the conventional cell."], "caution": "Some of these results are doubtful; see the notes after them.", "values": {"band_gap_eV": 6.6, "gap_type": "direct, or nearly so", "valence_top_at": "Γ", "conduction_bottom_at": "Γ", "least_direct_gap_eV": 6.6, "numerical_error_eV": 0.08, "quasiparticle_weight_at_valence_top": 0.78, "quasiparticle_weight_at_conduction_bottom": 0.85, "gap_between_the_same_states_in_r²SCAN_eV": 4.82, "gap_between_the_same_states_with_bare_exchange_eV": 14.0, "band_gap_with_spin_orbit_eV": 6.6, "least_direct_gap_with_spin_orbit_eV": 6.6}, "structure": {"cell": {"a": 14.874, "b": 6.837, "c": 10.466, "beta": 121.89}, "sites": [["Y", "8f", 0.0351, 0.2422, 0.4648], ["Y", "8f", 0.1376, 0.1281, 0.837], ["Ge", "8f", 0.1847, 0.4056, 0.3086], ["O", "8f", 0.0168, 0.0973, 0.8973], ["O", "8f", 0.0841, 0.4958, 0.1344], ["O", "8f", 0.1167, 0.2028, 0.3232], ["O", "8f", 0.1965, 0.1541, 0.6757], ["O", "8f", 0.2042, 0.4259, 0.9461]], "relaxed_in": "r²SCAN", "starting_structure": "a measured one from the Crystallography Open Database"}, "ground_state": {"method": "r²SCAN", "program": "dft", "energy_above_hull_meV_per_atom": 0, "band_gap_eV": 4.82, "magnetic_order": "none"}, "notes_on_the_results": {"notes": ["Other k-points, in another valley or along a flat band, lie so near an edge in energy that whether the gap is direct is too close to tell. Taken at face value, the valence band is about as high at the zone-boundary point k = (1, 0, 0) as at Γ.", "On 16 k-points, with the screening and the empty bands cut off at 100 eV, G₀W₀'s gap is an unconverged 6.11 eV. Extrapolating the mesh, from 8 and 16 points, changes that by −0.01 eV. Extrapolating the basis, by runs with harder PAW files and cutoffs of up to 260 eV on a coarser mesh, and by a remainder that is fitted to higher cutoffs in small cells, changes it by +0.49 eV. The numerical error is about ±0.08 eV, mostly from the basis.", "Spin–orbit coupling changes r²SCAN's gap by under 0.02 eV."]}, "run_times": {"this_property": ["G₀W₀@r²SCAN quasiparticle energies with their ground state, 2 runs (32 atoms): 52 s (2×2×2 k-mesh, 1,158 bands, 100 eV screening cutoff) and 1.8 min (3 k-points, 2,307 bands, 165 eV screening cutoff) on 16 vCPUs.", "G₀W₀@r²SCAN quasiparticle energies with their ground state, 2 runs (32 atoms): 1.8 min (16 k-points, 1,158 bands, 100 eV screening cutoff) and 2.2 min (3 k-points, 4,434 bands, 260 eV screening cutoff) on 60 vCPUs.", "G₀W₀@r²SCAN quasiparticle energies with their ground state, 2 runs (32 atoms, 3 k-points): 45 s (1,158 bands, 100 eV screening cutoff) and 2.0 min (1,236 bands, 105 eV screening cutoff) on 4 vCPUs (AMD EPYC).", "r²SCAN single point with band energies (32 atoms, 24 k-points, bands at 5 k-points): 20 s on 4 vCPUs (AMD EPYC).", "r²SCAN+SOC single point with band energies (32 atoms, 24 k-points, with a search for the band edges over many further k-points): 45 s on 16 vCPUs (AMD EPYC).", "Together these used 5.1 vCPU-hours."]}}